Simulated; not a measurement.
{"formula": "CaNi3PdB", "space_group": "P6/mmm", "property": "plasma frequency and Fermi velocity", "method": {"name": "r²SCAN", "program": "The DFT code and BoltzTraP2 26.3.1", "known_error": "In our tests on 28 metals, its plasma frequencies missed the measured ones by 13% in the median and were mostly too high, most of all in the magnets Fe and FeSn, at 1.7 and 2.6 times the measured."}, "notes": ["BoltzTraP2 interpolated the bands from 259 irreducible k-points. The sums over the Fermi surface are at 300 K, without spin–orbit coupling. The plasma frequency is Drude's, unscreened. All electrons are taken to have one mean free path λ, which isn't calculated. Correlations that make electrons heavier are left out."], "structure": {"cell": {"a": 5.07, "c": 7.04}, "sites": [["Ca", "1a", 0, 0, 0], ["Ca", "1b", 0, 0, 0.5], ["Ni", "6i", 0.5, 0, 0.3076], ["Pd", "2c", "1/3", "2/3", 0], ["B", "2d", "1/3", "2/3", 0.5]], "relaxed_in": "r²SCAN", "starting_structure": "a calculated one from the Open Quantum Materials Database"}, "values": {"plasma_frequency_eV": 3.59, "rms_fermi_velocity_1e5_m_per_s": 4.11, "resistivity_times_mean_free_path_1e-16_ohm_m2": 17.1, "lowest_plasma_frequency_eV": 3.4, "highest_plasma_frequency_eV": 3.94, "resistivity_times_mean_free_path_along_best_axis_1e-16_ohm_m2": 15.5, "resistivity_times_mean_free_path_along_worst_axis_1e-16_ohm_m2": 18.1}, "ground_state": {"method": "r²SCAN", "program": "dft", "energy_above_hull_meV_per_atom": 9, "magnetic_order": "none"}, "notes_on_the_results": {"notes": ["The plasma frequency is 3.40 eV in the ab plane and 3.94 along c, with a root mean square of 3.59. On their own k-mesh, these sums have 0.38 states per eV and atom at the Fermi level.", "The resistivity times λ is 18.1 × 10⁻¹⁶ Ω m² in the ab plane and 15.5 along c, with a harmonic mean of 17.1."]}, "run_times": {"this_property": ["r²SCAN single point with band energies (12 atoms, 384 k-points, bands at 48 k-points): 18 s on 4 vCPUs (AMD EPYC).", "r²SCAN single point with band energies, 4 runs (12 atoms, 384 k-points): from 13 s (bands at 126 k-points) to 22 s (bands at 320 k-points) on 16 vCPUs (AMD EPYC), summing to 67 s.", "BoltzTraP2, band interpolation and Boltzmann transport, 3 runs (12 atoms, 7 bands): from 6 s (48 irreducible k-points) to 7 s (259 irreducible k-points) on 4 vCPUs (AMD EPYC), summing to 20 s.", "Together these used 20 vCPU-minutes."]}}